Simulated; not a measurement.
{"formula": "Ta2NiS5", "space_group": "Cmcm", "property": "relaxed structure and ground state", "method": {"name": "r²SCAN", "program": "dft", "spin_orbit_shift_from": {"band gap": "r²SCAN+SOC", "formation energy": "r²SCAN+SOC"}, "in_general": "The crystal is relaxed with density functional theory in a plane-wave PAW code, using r²SCAN, a meta-GGA functional, with spin. DFT starts from a learned potential's guess (PET-MAD or PET-OMat) where that lies near the starting structure, and from the starting structure too where the guess goes far. A few collinear magnetic orders are tried wherever a moment survives, and the relaxation keeps the starting symmetry unless such an order lowers it. All this is at 0 K, for perfectly ordered crystals, without zero-point energy, spin–orbit coupling, a Hubbard U or long-range dispersion forces."}, "values": {"volume_Å3_per_atom": 20.74, "density_g_per_cm3": 5.81, "formation_energy_eV_per_atom": -1.07, "cohesive_energy_eV_per_atom": 5.49, "band_gap_eV": 0.0, "formation_energy_with_spin_orbit_eV_per_atom": -1.066, "band_gap_with_spin_orbit_eV": 0.0, "magnetic_order": "none"}, "structure": {"cell": {"a": 3.433, "b": 12.746, "c": 15.169}, "sites": [["Ni", "4c", 0, 0.2007, 0.25], ["Ta", "8f", 0, 0.2774, 0.6094], ["S", "4c", 0, 0.8146, 0.25], ["S", "8f", 0, 0.0922, 0.1363], ["S", "8f", 0, 0.346, 0.0497]], "relaxed_in": "r²SCAN", "starting_structure": "a calculated one from the Materials Project", "before_relaxation": {"space_group": "Cmcm", "cell": {"a": 3.43, "b": 12.67, "c": 15.162}, "sites": [["Ni", "4c", 0, 0.1992, 0.25], ["Ta", "8f", 0, 0.2782, 0.609], ["S", "4c", 0, 0.8138, 0.25], ["S", "8f", 0, 0.0904, 0.1361], ["S", "8f", 0, 0.3467, 0.0501]]}}, "notes_on_the_results": {"notes": ["Relaxed Ta₂NiS₅: space group Cmcm, 16 atoms in the primitive cell, 20.74 Å³ per atom, 5.81 g/cm³", "Neighbours: Ni has 4 S (2 at 2.21 and 2 at 2.25 Å) and 4 Ta at 2.75 Å [NiS₄ tetrahedron, angles 100 to 114°]. Ta has 6 S at 2.42 to 2.57 Å and 2 Ni at 2.75 Å [TaS₆ octahedron, angles 83 to 101°]. S1 has 2 Ni at 2.25 Å and 2 Ta at 2.43 Å. S2 has 1 Ni at 2.21 Å and 2 Ta at 2.42 Å. S3 has 3 Ta (2 at 2.50 and 1 at 2.57 Å). The shortest Ni–Ni distance is 3.43 Å and Ta–Ta 3.43 Å.", "The strongest bonds, judged by their lengths, form layers, and the shortest contact between those is S–S at 3.81 Å.", "Formation energy: −1.070 eV per atom, from ferromagnetic fcc Ni (space group Fm-3m), bcc Ta (space group Im-3m) and orthorhombic S₈ (space group Fddd).", "Magnetism: no moments. No lower state came from starting with parallel or opposed spins.", "Band gap (r²SCAN): none, or under 0.05 eV, as the valence and conduction bands touch or nearly do. They are at most 0.03 eV apart, and the search goes no further. The density of states at the Fermi level, averaged over about 0.1 eV, is 0.08 per eV per atom.", "Band gap in r²SCAN, with spin–orbit coupling: none, or at most 0.05 eV. Without it there is none, or at most 0.03 eV. The coupling hardly changes the density of states at the Fermi level, though the value then rounds to 0.07.", "In r²SCAN the coupling raises the formation energy by 0.004 eV per atom, to −1.066."]}, "run_times": {"this_calculation": ["r²SCAN single point, 3 runs (16 atoms): from 16 s (40 k-points, spin-polarised) to 17 s (180 k-points, light settings) on 4 vCPUs (AMD EPYC), summing to 49 s.", "r²SCAN single point, 7 runs (spin-polarised, light settings): from 7 s (16 atoms, 120 k-points) to 39 s (32 atoms, 60 k-points) on 16 vCPUs, summing to 2.6 min.", "r²SCAN relaxation, 2 runs (16 atoms): 19 s (324 k-points, 2 steps) and 23 s (225 k-points, 9 steps) on 16 vCPUs (AMD EPYC).", "r²SCAN single point with band energies, 3 runs (16 atoms, 160 k-points): from 6 s (bands at 11 k-points) to 32 s (bands at 429 k-points) on 16 vCPUs (AMD EPYC), summing to 55 s.", "r²SCAN single point with density of states (16 atoms, 54 k-points, 432-point k-mesh for the density of states): 9 s on 16 vCPUs (AMD EPYC).", "r²SCAN+SOC single point with density of states (16 atoms, 54 k-points, 432-point k-mesh for the density of states): 2.1 min on 16 vCPUs (AMD EPYC).", "r²SCAN+SOC single point with band energies (16 atoms, 54 k-points, bands at 13 k-points): 14 s on 16 vCPUs (AMD EPYC).", "Together these used 1.9 vCPU-hours."]}}